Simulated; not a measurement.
{"formula": "LaMgCu2", "space_group": "P6_3/mmc", "property": "surface energy and work function", "of": {"face": "(0 0 0 1)", "terminations": ["La, with Cu at 1.76 Å beneath it as cut", "Cu, with Mg at 0.56 Å beneath it as cut"]}, "method": {"name": "r²SCAN on a slab", "program": "dft", "known_error": "In our r²SCAN tests, work functions were 0.2 eV too low on average and up to 0.7 (37 faces of 16 crystals), and five elements' mean surface energies within 21% of measurement; compounds' are untested."}, "notes": ["The slab was started in the crystal's magnetic order, and no other was tried at the face.", "The surface stress is rough: in our test on one face of a metal, it went from 0.8 to 1.9 N/m with the mesh and the thickness.", "The cut breaks 22.3 La–Cu (2.88 to 3.17 Å) and 16.7 La–Mg (3.51 Å) bonds per nm², for the two new faces together.", "The slab's two sides differ, so its energy and stress are their means, and any pair of numbers is in the order of the terminations.", "The slab is bare and stoichiometric. A learned potential (PET-OMat) chose its cut and starting positions, from which r²SCAN relaxed it, with its middle held. A reconstruction may have been missed, and no other thickness was tried."], "caution": "The crystal's structure or ground state is in some doubt; see the notes after the results.", "values": {"mean_surface_energy_J_per_m2": 0.92, "work_function_eV": [2.42, 3.64], "mean_tensile_surface_stress_averaged_over_directions_N_per_m": 1.0, "outer_atoms_move_out_from_slab_middle_A": [{"La": -0.13}, {"Cu": -0.16}]}, "structure": {"cell": {"a": 4.555, "c": 9.288}, "sites": [["La", "2c", "1/3", "2/3", 0.25], ["Mg", "2a", 0, 0, 0], ["Cu", "4f", "1/3", "2/3", 0.5601]], "relaxed_in": "r²SCAN", "starting_structure": "a calculated one from the Materials Project", "slab": {"atoms": 16, "thickness_A": 18.6, "surface_cell": {"a": 4.55, "b": 4.55, "gamma": 120.0}}}, "ground_state": {"method": "r²SCAN", "program": "dft", "energy_above_hull_meV_per_atom": 29, "magnetic_order": "none"}, "notes_on_the_results": {"notes": ["The remaining notes are on the crystal's structure and ground state.", "Learned potentials relaxed some other structures of this formula and put them higher, and DFT didn't calculate them, so one may still be lower.", "No moments are counted, by the atomic spheres and the net moment, but the run that gives the ground state's energy is spin-polarised, which the real crystal may not be. Its spin density's absolute value adds up to 0.09 μB per atom. Other results here may be for a state without spin."]}, "run_times": {"this_property": ["The learned potential PET-OMat, first guess at the structure, which DFT may not use (8 atoms): 13 s on 4 vCPUs (AMD EPYC).", "The learned potential PET-OMat, screening and relaxations of candidate slabs, 3 runs (at most 96 atoms): from 46 s (1 face) to 3.6 min (13 faces) on 16 vCPUs (Intel Xeon), summing to 5.2 min.", "r²SCAN relaxation in a fixed cell, 5 runs (spin-polarised, cell with vacuum): from 46 s (16 atoms, 64 k-points, 4 steps) to 12 min (48 atoms, 16 k-points, 9 steps) on 16 vCPUs (AMD EPYC), summing to 30 min.", "r²SCAN single point, 10 runs (spin-polarised): from 26 s (8 atoms, 1,008 k-points) to 14 min (24 atoms, 72 k-points, cell with vacuum) on 16 vCPUs (AMD EPYC), summing to 45 min.", "Together these used 21 vCPU-hours.", "These runs were for 5 cuts of its faces together."]}}